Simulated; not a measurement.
{"formula": "Li3NiCoMnO6", "space_group": "C2", "property": "relaxed structure and ground state", "method": {"name": "PBE", "program": "dft", "in_general": "The crystal is relaxed with density functional theory in a plane-wave PAW code, using PBE, a GGA functional, with spin. DFT starts from a learned potential's guess (PET-MAD or PET-OMat) where that lies near the starting structure, and from the starting structure too where the guess goes far. A few collinear magnetic orders are tried wherever a moment survives, and the relaxation keeps the starting symmetry unless such an order lowers it. All this is at 0 K, for perfectly ordered crystals, without zero-point energy, spin–orbit coupling, a Hubbard U or long-range dispersion forces.", "caveats": ["The real crystal has Ni, Co and Mn mixed on one site. This is an ordered model of it."]}, "values": {"volume_Å3_per_atom": 8.57, "density_g_per_cm3": 4.67, "formation_energy_eV_per_atom": -1.587, "band_gap_eV": 0.95, "least_direct_gap_eV": 0.95, "magnetic_order": "antiferromagnetic", "net_spin_moment_μB_per_formula_unit": 0.0, "largest_atomic_spin_moment_μB": 2.43}, "structure": {"cell": {"a": 4.986, "b": 8.659, "c": 5.046, "beta": 109.33}, "sites": [["Li", "2a", 0, 0, 0], ["Li", "2a", 0, 0.3315, 0], ["Li", "2a", 0, 0.6718, 0], ["Ni", "2b", 0, 0.1662, 0.5], ["Co", "2b", 0, 0.8337, 0.5], ["Mn", "2b", 0, 0.5006, 0.5], ["O", "4c", 0.2234, 0.6662, 0.7258], ["O", "4c", 0.2484, 0.4909, 0.2774], ["O", "4c", 0.2479, 0.3434, 0.7216]], "relaxed_in": "PBE", "starting_structure": "a calculated one from the Materials Project", "before_relaxation": {"space_group": "C2", "cell": {"a": 5.041, "b": 8.854, "c": 5.12, "beta": 108.85}, "sites": [["Li", "2a", 0, 0, 0], ["Li", "2a", 0, 0.3322, 0], ["Li", "2a", 0, 0.6652, 0], ["Ni", "2b", 0, 0.1656, 0.5], ["Co", "2b", 0, 0.8304, 0.5], ["Mn", "2b", 0, 0.4996, 0.5], ["O", "4c", 0.2273, 0.658, 0.7309], ["O", "4c", 0.2406, 0.496, 0.2742], ["O", "4c", 0.2451, 0.3435, 0.7255]]}}, "notes_on_the_results": {"notes": ["Relaxed Li₃NiCoMnO₆: space group C2, 12 atoms in the primitive cell, 8.57 Å³ per atom, 4.67 g/cm³", "Neighbours: Li1, Li2 and Li3 have 6 O at 2.04 to 2.19 Å [LiO₆ octahedron, angles 83 to 97°]. Ni has 6 O (4 at 2.05 and 2 at 2.06 Å) [NiO₆ octahedron, angles 83 to 96°]. Co has 6 O (4 at 1.94 and 2 at 1.95 Å) [CoO₆ octahedron, angles 83 to 93°]. Mn has 6 O (4 at 1.93 and 2 at 1.94 Å) [MnO₆ octahedron, angles 84 to 93°]. O1, O2 and O3 have 1 Mn at 1.93 to 1.94 Å, 1 Co at 1.94 to 1.95 Å, 3 Li at 2.04 to 2.19 Å and 1 Ni at 2.05 to 2.06 Å. The shortest Li–Li distance is 2.84 Å, Ni–Mn 2.88 Å, Ni–Co 2.88 Å, Co–Mn 2.88 Å, Li–Co 2.89 Å, Li–Ni 2.90 Å and Li–Mn 2.90 Å.", "Formation energy: −1.587 eV per atom, from bcc Li (space group Im-3m), ferromagnetic fcc Ni (space group Fm-3m), ferromagnetic hcp Co (space group P6_3/mmc), α-Mn (space group I-43m, taken as ferrimagnetic, unlike the real metal) and O₂ molecules.", "Magnetism: antiferromagnetic, with no net moment. Spins are opposed in half of the Mn–Ni pairs at 2.88 Å and in all at 2.90 Å. The spins form (1 1 −1) layers 1.2 to 2.5 Å apart, two up and two down. The moments within atomic spheres, whose radii are about 0.4 of each atom's shortest bond and so grow with it, are Ni ±1.49; Mn ±2.43; O1 ±0.09 and ±0.06; O2 ±0.09 and ±0.06; O3 ±0.06 μB.", "This is the lowest state found from 18 collinear starts. On the structure relaxed from parallel spins, rougher runs with fewer k-points give the states these energies in meV per Ni or Mn atom, by the share of pairs that are opposed: this order (2/3 of Mn–Ni at 2.88 Å, half at 5.05 Å and all of Ni–Ni at 5.06 Å), −8.8; 2/3 of Mn–Ni at 2.88 Å, half at 5.05 Å and none of Ni–Ni at 5.06 Å, −8.8; 2/3 of Mn–Ni at 2.88 Å, none at 5.05 Å and all of Ni–Ni at 5.06 Å, −8.6; all of Mn–Ni at 2.88 Å, none at 5.05 Å and all of Ni–Ni at 5.06 Å, −7.7; Mn opposed to Ni (all of Mn–Ni at 2.88 Å, all at 5.05 Å and none of Ni–Ni at 5.06 Å), −7.1; parallel, 0. With each relaxed and with the full k-points, this state lies 11.7 meV per Ni or Mn atom below parallel spins. The list leaves out further states, from −8.5 up.", "This order strains the crystal by up to 0.3% and shifts atoms by up to 0.01 Å, which is averaged out in the structure above.", "Band gap (PBE): 0.95 eV, direct. That is in the zone of the magnetic cell, which is twice as large as the crystal's primitive cell and folds its bands."]}, "run_times": {"this_calculation": ["PBE single point, 20 runs: from 9 s (12 atoms, 5×5×5 k-mesh, spin-polarised, light settings) to 78 s (12 atoms, 192 k-points, spin-polarised, light settings) on 4 vCPUs, summing to 10 min.", "PBE single point, 11 runs (spin-polarised): from 8 s (12 atoms, 8×8×8 k-mesh) to 25 s (24 atoms, 256 k-points) on 16 vCPUs (AMD EPYC), summing to 2.5 min.", "PBE relaxation, 5 runs (spin-polarised): from 9 s (12 atoms, 192 k-points, 6 steps) to 59 s (24 atoms, 108 k-points, 5 steps) on 16 vCPUs, summing to 1.9 min.", "PBE single point with band energies, 2 runs (24 atoms, 256 k-points, spin-polarised): 30 s (bands at 26 k-points) and 96 s (bands at 362 k-points) on 16 vCPUs (AMD EPYC).", "Together these used 2.4 vCPU-hours."]}}